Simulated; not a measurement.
{"formula": "K3PtHS2O6Cl2", "space_group": "Cmc2_1", "property": "phonon spectrum", "method": {"name": "harmonic phonons by finite displacements in r²SCAN", "program": "Our DFT code for the forces and phonopy 4.13 for the interpolation, with our own scripts for the force constants and sums", "known_error": "In our tests of r²SCAN, 11 of 136 crystals with a measured structure had an imaginary mode, and in 7 crystals whose lowest mode was at 20i to 73i cm⁻¹, VASP's lay within 9 cm⁻¹ of it."}, "notes": ["The force constants are from frozen waves at 6 distinct wavevectors, on a superlattice that is at least 14 Å across.", "The LO–TO splitting is from Born charges and ε∞ found by perturbation theory in our DFT code with r²SCAN.", "The optical frequencies at Γ are without the shift of the longitudinal modes.", "The zone's boundary is listed only where a wave doubles the cell.", "The dispersion's lines are in the reciprocal axes of the conventional cell, and run from Γ up to the wave that doubles the primitive cell. A point with * is interpolated, which is least sure for the lowest branches, and can make a real mode imaginary. At ζ = 0 the longitudinal modes have their shift for that direction.", "A negative frequency is an imaginary one.", "Wavevectors q are in the reciprocal axes of the conventional cell.", "The values leave out spin–orbit coupling.", "The remaining notes are on the crystal's structure and ground state.", "In our tests on compounds of Rh, Ir, Pd, Pt or Au with oxygen or a halogen, the gap in r²SCAN was typically 30 to 50% narrower than HSE06's, which may itself be too wide.", "With spin–orbit coupling a gap in r²SCAN is usually too narrow, so it needn't be nearer the real one than the gap without."], "caution": "Some of these results are doubtful; see the notes after them.", "values": {"has_imaginary_modes": true, "most_imaginary_frequency_cm-1": -492, "most_imaginary_at": "q = (1, 0, 0)", "highest_frequency_cm-1": 1577, "optical_frequencies_at_gamma_cm-1": [-488, -425, 48, 51, 51, 52, 53, 59, 73, 74, 77, 80, 82, 86, 89, 91, 92, 99, 105, 105, 107, 108, 112, 117, 118, 122, 128, 129, 140, 144, 145, 146, 148, 158, 162, 165, 169, 171, 180, 186, 186, 221, 222, 249, 253, 254, 256, 262, 264, 271, 273, 275, 277, 288, 290, 328, 328, 445, 453, 487, 494, 507, 507, 537, 537, 580, 581, 691, 706, 746, 751, 990, 991, 1004, 1012, 1037, 1069, 1091, 1100, 1150, 1160, 1163, 1172, 1231, 1282, 1563, 1572], "highest_longitudinal_frequency_at_gamma_cm-1": 1577, "frequencies_at_zone_boundary_cm-1": {"q = (1, 0, 0)": [-492, -362, 36, 36, 41, 43, 48, 50, 54, 58, 66, 69, 78, 80, 81, 84, 88, 94, 96, 96, 102, 104, 109, 110, 110, 112, 116, 116, 124, 125, 128, 139, 140, 140, 149, 153, 153, 157, 166, 168, 169, 174, 186, 190, 222, 223, 249, 250, 252, 259, 261, 271, 273, 278, 279, 282, 288, 291, 327, 331, 446, 453, 487, 495, 506, 508, 534, 536, 581, 584, 687, 733, 746, 755, 992, 992, 996, 1037, 1050, 1069, 1102, 1102, 1158, 1160, 1162, 1175, 1229, 1290, 1563, 1572], "q = (1/2, 1/2, 0)": [-490, -385, 28, 30, 30, 35, 43, 48, 61, 62, 64, 73, 78, 81, 81, 83, 87, 89, 90, 96, 97, 103, 107, 110, 111, 113, 116, 120, 124, 124, 128, 139, 143, 146, 146, 150, 159, 159, 168, 172, 172, 176, 186, 188, 221, 222, 250, 251, 256, 257, 266, 268, 272, 274, 276, 279, 290, 290, 328, 330, 445, 454, 487, 494, 507, 507, 536, 537, 581, 581, 691, 720, 751, 754, 990, 996, 1004, 1031, 1037, 1070, 1100, 1102, 1153, 1158, 1167, 1173, 1231, 1289, 1563, 1575], "q = (0, 0, 1/2)": [-462, -462, 34, 34, 40, 40, 51, 51, 60, 60, 62, 62, 74, 74, 81, 81, 84, 84, 96, 96, 97, 97, 108, 108, 114, 114, 121, 121, 122, 122, 140, 140, 146, 146, 152, 152, 156, 156, 169, 169, 178, 178, 188, 188, 221, 221, 254, 254, 256, 256, 260, 260, 272, 272, 277, 277, 290, 290, 328, 328, 449, 449, 491, 491, 508, 508, 537, 537, 582, 582, 697, 697, 750, 750, 993, 993, 1006, 1006, 1054, 1054, 1098, 1098, 1158, 1158, 1177, 1177, 1254, 1254, 1567, 1567], "q = (1/2, 1/2, 1/2)": [-450, -450, 37, 37, 45, 45, 57, 57, 62, 62, 67, 67, 71, 71, 78, 78, 83, 83, 96, 96, 102, 102, 107, 107, 114, 114, 120, 120, 124, 124, 140, 140, 146, 146, 150, 150, 158, 158, 164, 164, 175, 175, 188, 188, 222, 222, 251, 251, 253, 253, 264, 264, 273, 273, 278, 278, 289, 289, 329, 329, 449, 449, 491, 491, 507, 507, 536, 536, 582, 582, 701, 701, 750, 750, 991, 991, 1010, 1010, 1054, 1054, 1099, 1099, 1160, 1160, 1173, 1173, 1255, 1255, 1567, 1567], "q = (1, 0, 1/2)": [-438, -438, 50, 50, 52, 52, 53, 53, 59, 59, 64, 64, 72, 72, 83, 83, 85, 85, 97, 97, 98, 98, 104, 104, 119, 119, 121, 121, 125, 125, 138, 138, 143, 143, 149, 149, 158, 158, 162, 162, 172, 172, 187, 187, 222, 222, 250, 250, 254, 254, 263, 263, 275, 275, 279, 279, 288, 288, 329, 329, 450, 450, 491, 491, 507, 507, 535, 535, 582, 582, 706, 706, 750, 750, 991, 991, 1012, 1012, 1054, 1054, 1097, 1097, 1162, 1162, 1173, 1173, 1256, 1256, 1567, 1567]}, "dispersion_cm-1": {"(ζ, 0, 0)": {"ζ = 0": [-488, -356, 0, 0, 0, 48, 51, 51, 52, 54, 59, 73, 75, 77, 80, 82, 86, 89, 92, 95, 99, 105, 105, 108, 112, 114, 117, 118, 122, 128, 129, 140, 144, 146, 147, 148, 158, 163, 165, 169, 171, 186, 186, 189, 221, 222, 249, 253, 255, 256, 262, 271, 273, 275, 277, 283, 288, 290, 328, 331, 445, 453, 487, 494, 507, 507, 537, 539, 580, 581, 691, 741, 747, 751, 990, 991, 1004, 1037, 1053, 1069, 1091, 1100, 1150, 1160, 1172, 1173, 1231, 1301, 1563, 1572], "ζ = 1/2*": [-490, -359, 22, 23, 37, 45, 47, 50, 51, 61, 65, 69, 76, 80, 81, 83, 85, 89, 89, 100, 103, 104, 107, 108, 112, 113, 116, 117, 122, 126, 129, 139, 142, 142, 148, 150, 158, 160, 167, 169, 171, 179, 186, 189, 221, 222, 250, 250, 255, 258, 261, 271, 273, 277, 279, 283, 288, 291, 327, 331, 445, 453, 487, 494, 507, 507, 536, 537, 580, 582, 689, 737, 746, 753, 991, 991, 1000, 1037, 1052, 1069, 1096, 1101, 1153, 1159, 1169, 1174, 1230, 1296, 1563, 1572], "ζ = 1": [-492, -362, 36, 36, 41, 43, 48, 50, 54, 58, 66, 69, 78, 80, 81, 84, 88, 94, 96, 96, 102, 104, 109, 110, 110, 112, 116, 116, 124, 125, 128, 139, 140, 140, 149, 153, 153, 157, 166, 168, 169, 174, 186, 190, 222, 223, 249, 250, 252, 259, 261, 271, 273, 278, 279, 282, 288, 291, 327, 331, 446, 453, 487, 495, 506, 508, 534, 536, 581, 584, 687, 733, 746, 755, 992, 992, 996, 1037, 1050, 1069, 1102, 1102, 1158, 1160, 1162, 1175, 1229, 1290, 1563, 1572]}, "(0, ζ, 0)": {"ζ = 0": [-488, -425, 0, 0, 0, 48, 51, 51, 52, 53, 59, 74, 75, 77, 80, 86, 89, 89, 91, 92, 99, 105, 105, 107, 108, 112, 117, 118, 122, 128, 129, 140, 145, 146, 148, 149, 158, 162, 165, 171, 180, 180, 186, 191, 222, 224, 249, 253, 254, 262, 262, 264, 271, 273, 277, 278, 290, 291, 328, 328, 445, 454, 487, 494, 507, 509, 537, 537, 580, 581, 691, 706, 751, 756, 990, 1003, 1004, 1012, 1037, 1070, 1100, 1102, 1150, 1160, 1163, 1175, 1231, 1282, 1563, 1577], "ζ = 1/2*": [-492, -390, 24, 29, 38, 41, 42, 46, 58, 61, 65, 67, 79, 81, 84, 84, 87, 89, 91, 92, 99, 102, 108, 109, 111, 113, 115, 120, 123, 126, 127, 139, 142, 147, 147, 151, 156, 159, 167, 171, 175, 175, 186, 189, 222, 223, 250, 251, 254, 260, 261, 269, 272, 274, 276, 279, 290, 291, 327, 330, 445, 454, 488, 495, 506, 508, 535, 537, 581, 582, 690, 720, 749, 756, 990, 999, 1001, 1028, 1036, 1070, 1100, 1103, 1151, 1161, 1163, 1174, 1230, 1286, 1563, 1576], "ζ = 1": [-492, -362, 36, 36, 41, 43, 48, 50, 54, 58, 66, 69, 78, 80, 81, 84, 88, 94, 96, 96, 102, 104, 109, 110, 110, 112, 116, 116, 124, 125, 128, 139, 140, 140, 149, 153, 153, 157, 166, 168, 169, 174, 186, 190, 222, 223, 249, 250, 252, 259, 261, 271, 273, 278, 279, 282, 288, 291, 327, 331, 446, 453, 487, 495, 506, 508, 534, 536, 581, 584, 687, 733, 746, 755, 992, 992, 996, 1037, 1050, 1069, 1102, 1102, 1158, 1160, 1162, 1175, 1229, 1290, 1563, 1572]}, "(0, 0, ζ)": {"ζ = 0": [-488, -425, 0, 0, 0, 48, 51, 51, 52, 53, 59, 73, 74, 77, 81, 82, 86, 89, 91, 95, 99, 105, 107, 108, 110, 112, 118, 120, 122, 128, 129, 140, 144, 145, 147, 148, 158, 162, 169, 171, 177, 180, 186, 196, 221, 222, 253, 254, 255, 256, 262, 264, 271, 273, 275, 277, 288, 292, 328, 328, 445, 453, 487, 494, 507, 508, 537, 537, 580, 583, 691, 706, 747, 755, 991, 998, 1004, 1012, 1039, 1069, 1091, 1104, 1150, 1163, 1172, 1181, 1231, 1282, 1564, 1572], "ζ = 1/4*": [-482, -437, 18, 23, 37, 45, 48, 51, 52, 52, 63, 72, 76, 78, 80, 81, 84, 88, 93, 94, 95, 103, 107, 110, 111, 111, 118, 121, 125, 125, 135, 140, 147, 147, 148, 152, 153, 159, 166, 174, 175, 181, 187, 193, 221, 222, 253, 254, 255, 256, 261, 262, 271, 272, 276, 277, 288, 291, 328, 328, 446, 452, 488, 493, 507, 508, 537, 537, 580, 583, 693, 703, 747, 753, 991, 996, 1004, 1010, 1043, 1064, 1093, 1102, 1152, 1162, 1174, 1180, 1237, 1273, 1565, 1570], "ζ = 1/2": [-462, -462, 34, 34, 40, 40, 51, 51, 60, 60, 62, 62, 74, 74, 81, 81, 84, 84, 96, 96, 97, 97, 108, 108, 114, 114, 121, 121, 122, 122, 140, 140, 146, 146, 152, 152, 156, 156, 169, 169, 178, 178, 188, 188, 221, 221, 254, 254, 256, 256, 260, 260, 272, 272, 277, 277, 290, 290, 328, 328, 449, 449, 491, 491, 508, 508, 537, 537, 582, 582, 697, 697, 750, 750, 993, 993, 1006, 1006, 1054, 1054, 1098, 1098, 1158, 1158, 1177, 1177, 1254, 1254, 1567, 1567]}}, "density_of_states": {"bin_width_cm-1": 100, "percent_of_modes": [21, 26, 16, 2, 4, 7, 1, 3, 0, 2, 6, 5, 2, 0, 0, 2], "percent_imaginary": 2.2}, "mean_frequency_cm-1": null, "zero_point_energy_meV_per_atom": null, "vibrational_entropy_J_per_K_mol_atoms": null, "isochoric_heat_capacity_J_per_K_mol_atoms": null}, "structure": {"cell": {"a": 15.078, "b": 10.445, "c": 7.046}, "sites": [["K", "4a", 0, 0.1244, 0], ["K", "8b", 0.2211, 0.3582, 0.1835], ["Pt", "4a", 0, 0.2472, 0.5341], ["H", "4a", 0, 0.4883, 0.7551], ["S", "8b", 0.1093, 0.3505, 0.6858], ["Cl", "8b", 0.1107, 0.1188, 0.3779], ["O", "8b", 0.0789, 0.4836, 0.7488], ["O", "8b", 0.131, 0.2746, 0.8572], ["O", "8b", 0.189, 0.3703, 0.5697]], "relaxed_in": "r²SCAN", "starting_structure": "a measured one from the Crystallography Open Database"}, "ground_state": {"method": "r²SCAN", "program": "our DFT code", "energy_above_hull_meV_per_atom": 46, "magnetic_order": "none"}, "notes_on_the_results": {"notes": ["There are imaginary modes at 6 of the 6 wavevectors that were calculated. The lowest calculated mode is 492i cm⁻¹ at the zone-boundary point q = (1, 0, 0). It has 54% of its kinetic energy on H, 26% on S and 18% on O. H moves furthest. So the crystal would distort at 0 K, unless zero-point motion prevents it. Heat can make such a structure stable, which harmonic phonons can't show.", "The sums over the modes don't count as values, since they need every mode to be real. With every imaginary mode, which is 2.2% of all, taken as a real one of the same size, the sums over the zone give a mean frequency of 405 cm⁻¹, a zero-point energy of 75.3 meV per atom, and at 298 K an entropy of 25.6 and a heat capacity of 18.3 J/(K·mol of atoms). The lowest gap in the spectrum runs from 196 to 221 cm⁻¹."]}, "run_times": {"this_property": ["Our DFT code, r²SCAN single point (30 atoms, 32 k-points): 68 s on 4 vCPUs (Intel Xeon).", "Our DFT code, r²SCAN single point, 210 runs: from 8 s (30 atoms, 32 k-points) to 82 s (60 atoms, 16 k-points) on 16 vCPUs, summing to 1.7 h.", "Our DFT code, r²SCAN DFPT permittivity and Born charges with their ground state (30 atoms, 24 k-points, further k-points of its own for the field's response): 25 s on 16 vCPUs (Intel Xeon).", "phonopy, phonon spectrum and thermal properties from given force constants (30 atoms): 16 s on 4 vCPUs (Intel Xeon).", "phonopy, phonon density of states from given force constants (30 atoms): 2 s on 4 vCPUs (Intel Xeon).", "phonopy, phonon dispersion from given force constants (30 atoms): 2 s on 4 vCPUs (Intel Xeon).", "Together these used 27 vCPU-hours."]}}